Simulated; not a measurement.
{"formula": "Ni3Te2Se4", "space_group": "C2/m", "property": "surface energy and work function", "of": {"face": "(2 0 1)", "terminations": ["half a plane of Se, with Te at 0.26 Å beneath it as cut", "half a plane of Se, with Se at 1.03 Å beneath it as cut"]}, "method": {"name": "r²SCAN on a slab", "program": "dft", "known_error": "In our r²SCAN tests on four faces of Fe and Ni, work functions were 0.25 to 1.0 eV too low, and Fe's mean surface energy matched measurement; other magnets' are untested."}, "notes": ["The slab was started in the crystal's magnetic order, and no other was tried at the face.", "The surface stress is rough: in our test on one face of a metal, it went from 0.8 to 1.9 N/m with the mesh and the thickness.", "The moments are sizes, for each element's outermost atoms, however deep those lie. Each is within a sphere whose radius is about 0.4 of its atom's shortest bond, so a change in that bond at the face changes the value by that alone.", "The cut leaves half of one plane on each side, and a face that ends in a whole plane can have very different values.", "The cut breaks 6.3 Ni–Se (2.44 to 2.52 Å), 5.0 Te–Se (2.84 Å) and 1.3 Se–Se (2.45 Å) bonds per nm², for the two new faces together.", "The slab's two sides differ, so its energy and stress are their means, and any pair of numbers is in the order of the terminations.", "The slab is bare and stoichiometric. A learned potential (PET-OMat) chose its cut and starting positions, from which r²SCAN relaxed it, with its middle held. A reconstruction may have been missed, and no other thickness was tried.", "The values leave out spin–orbit coupling.", "The remaining notes are on the crystal's structure and ground state.", "Without a U, r²SCAN can turn an insulating sulfide or selenide with moments into a metal, as r²SCAN did GaV₄S₈ in our tests, though most such metals had no gap in HSE06 either.", "r²SCAN can give a metal moments that are too large, or that the real one lacks, and can choose the wrong order."], "caution": "Some of these results are doubtful; see the notes after them.", "structure": {"cell": {"a": 18.99, "b": 3.717, "c": 4.999, "beta": 89.78}, "sites": [["Ni", "2a", 0, 0, 0], ["Ni", "4i", 0.3468, 0, 0.4716], ["Te", "4i", 0.2117, 0, 0.2526], ["Se", "4i", 0.1185, 0, 0.8097], ["Se", "4i", 0.4609, 0, 0.695]], "relaxed_in": "r²SCAN", "starting_structure": "a calculated one from the Open Quantum Materials Database", "slab": {"atoms": 54, "thickness_A": 13.3, "surface_cell": {"a": 3.72, "b": 21.43, "gamma": 90.0}}}, "values": {"mean_surface_energy_J_per_m2": 0.38, "work_function_eV": [5.04, 5.15], "mean_tensile_surface_stress_averaged_over_directions_N_per_m": 1.6, "outer_atoms_move_out_from_slab_middle_A": [{"Se": -0.36}, {"Se": -0.22}], "moment_within_spheres_of_topmost_atoms_μB": [{"Ni": 0.11}, {"Ni": 0.16}], "their_moment_within_spheres_in_the_crystal_μB": [{"Ni": 0.53}, {"Ni": 0.53}]}, "ground_state": {"method": "r²SCAN", "program": "dft", "energy_above_hull_meV_per_atom": 24, "magnetic_order": "antiferromagnetic"}, "notes_on_the_results": {"notes": ["The atoms of so soft a crystal can stay where the learned potential left them, with forces under the limit, so the outer atoms' moves are unsure.", "Another cut of this face gives 0.35 J/m², as the mean of its two sides.", "Another cut of this face, which the learned potential puts about as low or lower, wasn't calculated to the end or failed a check."]}, "run_times": {"this_property": ["The learned potential PET-OMat, first guess at the structure, which DFT may not use (18 atoms): 11 s on 4 vCPUs (AMD EPYC).", "The learned potential PET-OMat, screening and relaxations of candidate slabs, 3 runs (at most 96 atoms): from 53 s (1 face) to 5.7 min (13 faces) on 16 vCPUs, summing to 7.5 min.", "r²SCAN relaxation in a fixed cell, 6 runs (spin-polarised, cell with vacuum): from 2.3 min (36 atoms, 40 k-points, 5 steps) to 9.6 min (54 atoms, 20 k-points, 7 steps) on 16 vCPUs, summing to 32 min.", "r²SCAN single point, 10 runs (spin-polarised): from 80 s (18 atoms, 675 k-points) to 21 min (54 atoms, 45 k-points, cell with vacuum) on 16 vCPUs, summing to 50 min.", "Together these used 24 vCPU-hours.", "These runs were for 6 cuts of its faces together."]}}